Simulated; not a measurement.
{"formula": "TlPu2Br6", "space_group": "P-31m", "property": "band gap", "method": {"name": "HSE06, without phonons or spin–orbit coupling", "program": "dft", "known_error": "We have no test on such magnets, and in our tests on four magnetic dioxides of actinides HSE06 missed the measured gap by 0.3 eV on average."}, "notes": ["Whether the gap is direct is judged in the zone of the magnetic cell, which is twice as large as the crystal's primitive cell and folds its bands.", "Spin–orbit coupling, which is left out, splits a partly filled f shell, and may change this gap markedly.", "The remaining notes are on the crystal's structure and ground state.", "A partly filled 5f shell has several states in r²SCAN, and a calculation can end in one that is up to 0.1 eV per atom above the lowest, with another gap and another ranking of the magnetic orders.", "r²SCAN puts the filled 5f levels of plutonium too high and the empty ones too low, so the real gap may be much wider than r²SCAN's, as it was by 1.5 to 2 eV in our tests of three dioxides.", "r²SCAN+rVV10 can choose the wrong magnetic order, or give one to a crystal that really has none."], "caution": "The crystal's structure or ground state is in some doubt; see the notes after the results.", "structure": {"cell": {"a": 7.577, "c": 6.811}, "sites": [["Tl", "1a", 0, 0, 0], ["Pu", "2d", "1/3", "2/3", 0.5], ["Br", "6k", 0.3679, 0, 0.2527]], "relaxed_in": "r²SCAN+rVV10", "starting_structure": "a calculated one from the Alexandria database"}, "values": {"band_gap_eV": 0.65, "gap_type": "direct", "least_direct_gap_eV": 0.65, "band_gap_with_spin_orbit_eV": null}, "ground_state": {"method": "r²SCAN+rVV10", "program": "dft", "energy_above_hull_meV_per_atom": 48, "band_gap_eV": 0.29, "band_gap_with_spin_orbit_eV": 0.27, "magnetic_order": "antiferromagnetic", "kind_of_order_is_decided_in_this_method": false}, "notes_on_the_results": {"notes": ["HSE06 with spin–orbit coupling isn't set up here for magnets. The change that the coupling makes in r²SCAN+rVV10 would leave a gap of 0.63 eV, but what it does to this partly filled shell there needn't hold in HSE06.", "The remaining notes are on the crystal's structure and ground state.", "The ground state's moments on plutonium are the spins alone, without the orbital moments that spin–orbit coupling brings. The real moments on plutonium, and their order, may be quite different, or they may vanish.", "The magnetic order is undecided, since the states that were compared may fill their orbitals differently.", "In its magnetic order, a distortion strains the crystal by up to 2.0% and shifts atoms by up to 0.06 Å, which is averaged out in the structure that is given."]}, "run_times": {"this_property": ["HSE06 single point with band energies, 3 runs (18 atoms, 12 k-points, spin-polarised): from 4.5 min to 94 min (both of those: bands at 4 k-points) on 32 vCPUs (AMD EPYC), summing to 1.8 h.", "PBEsol+U single point, 2 runs (18 atoms, 6 k-points, spin-polarised): 36 to 64 s each on 4 vCPUs (AMD EPYC).", "PBEsol+U search for the lowest filling of the orbitals (18 atoms, 6 k-points, spin-polarised, light settings): 7.2 min on 4 vCPUs (AMD EPYC).", "Together these used 59 vCPU-hours."]}}